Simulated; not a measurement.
{"formula": "Mg3Ag4", "space_group": "R-3", "property": "optical response and colour of a metal", "method": {"name": "r²SCAN", "program": "dft", "known_error": "In our tests on 21 metals, its reflectance near 633 nm missed the measured one by 4 percentage points in the median, but by 19 to 28 in copper, TiN and AuAl₂, and in an earlier test by 38 in VN."}, "notes": ["The spectrum is that of independent particles, without local fields or spin–orbit coupling. The free electrons' damping isn't calculated, but taken as 0.1 eV. The transitions between bands are smeared by 0.1 eV, and their lifetimes, which would smooth peaks and dips, are left out.", "A reflectance is a flat surface's at normal incidence, and the colour is that of its mirror reflection in daylight. They and ε are means over polarisations. The film is free-standing and has that mean ε, and the sunlight is AM1.5G. The sphere is far smaller than the wavelength, and a value for a range is a mean over photon energy. The dip is the lowest clear local minimum from 390 to 750 nm, and its place is only rough.", "r²SCAN puts the filled d bands of Ag too high, so any transitions from them begin too low, in a true metal by some tenths of an eV.", "The lowest plasmon is taken as the first energy at which ε₁ rises through zero with an ε₂ under 2, or under 5 if that zero is sharp. The strongest peak of energy loss can lie far higher."], "structure": {"cell": {"a": 12.32, "c": 5.702}, "sites": [["Mg", "18f", 0.0469, 0.2346, 0.1748], ["Ag", "3a", 0, 0, 0], ["Ag", "3b", 0, 0, 0.5], ["Ag", "18f", 0.0486, 0.2422, 0.6716]], "relaxed_in": "r²SCAN", "starting_structure": "a calculated one from the Alexandria database"}, "values": {"unscreened_plasma_energy_of_free_electrons_eV": 7.89, "least_unscreened_plasma_energy_over_polarisations_eV": 7.83, "polarisation_of_plasmon_and_onset": "none, as they are those of the mean ε", "lowest_plasmon_eV": 7.92, "interband_onset_eV": null, "reflectance_percent": {"450 nm": 78, "550 nm": 62, "633 nm": 75, "650 nm": 78}, "permittivity_at_633_nm": {"ε1": -12, "ε2": 7.7}, "dip_in_reflectance": {"wavelength_nm": 560, "reflectance_percent": 61}, "interband_ε2": {"0.5 eV": 38, "0.75 eV": 18, "1 eV": 7.0, "1.25 eV": 4.1, "1.5 eV": 4.2, "2 eV": 7.2, "3 eV": 4.2, "5 eV": 2.7}, "plasmonic_quality_−ε1/ε2_at_633_nm": 1.5, "colour_CIELAB": {"L*": 85, "a*": 7, "b*": -10, "C*": 12}, "sunlight_absorbed_by_an_opaque_piece_percent": 16, "daylight_through_a_10_nm_film_percent": 31, "width_of_hyperbolic_range_eV": 0.0, "absorption_of_a_small_sphere_in_water_um2_per_um3": {"400 to 700 nm": 16, "700 to 1350 nm": 1.5}, "mean_interband_ε2_from_800_to_2500_nm": 12}, "ground_state": {"method": "r²SCAN", "program": "dft", "energy_above_hull_meV_per_atom": 12, "magnetic_order": "none"}, "notes_on_the_results": {"notes": ["The free electrons' plasma energy is 7.89 eV (7.8 across c and 8.0 along c). With the transitions between bands, the lowest plasmon lies at 7.92 eV, where the mean ε₁ rises through zero and ε₂, with the free electrons' part, is 1.3. By axis, the lowest plasmons are: 7.93 eV across c and 7.90 eV along c.", "Up to 8 eV, the mean ε₂ of the transitions between bands has local peaks of 15 at 2.4 eV and 3.7 at 4.2 eV. It is already over 1 at 0.3 eV, the lowest energy that is looked at, so no onset is given. A clear window, in which it stays under 1 just above the plasmon, is looked for only where the plasmon lies under 5 eV.", "Between 0.5 and 5 eV, a small sphere of it in water absorbs with its most prominent peak at 4.99 eV, where its cross-section for each volume is 156 μm² per μm³ and ε is −2.2 + 2.8i. The sphere's plasmon needs ε₁ near −3.5 and a small ε₂."]}, "run_times": {"this_property": ["r²SCAN single point with independent-particle optics (14 atoms, 288 k-points, 183 bands, k·p interpolation between the k-points): 73 s on 16 vCPUs (Intel Xeon)."]}}